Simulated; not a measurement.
{"formula": "ZrCr2", "space_group": "I4_1/amd", "property": "relaxed structure and formation energy", "method": {"name": "r²SCAN", "program": "dft", "known_error": "On magnetic metals in our tests, it missed measured formation enthalpies by 0.08 eV per atom and volumes by 2% on average."}, "notes": ["A learned potential took the relaxation's first steps, and DFT finished it. No distortion of lower symmetry was looked for, except any that an order of spins or orbitals brings, so the crystal may be unstable against one.", "The hull is built from a list of measured and predicted phases of these elements, in the same method. Most of those were relaxed by a learned potential and then loosely by DFT, which in a few left the potential's cell as it was.", "In our tests the cohesive energies of 22 transition metals missed by 0.4 eV per atom on average, and a compound carries its elements' errors in proportion.", "The states at the Fermi level are averaged over about 0.1 eV.", "The formation energy is relative to ω-Zr (lower in r²SCAN than its usual form) and antiferromagnetic bcc Cr.", "r²SCAN puts the magnetic metals Cr, Fe and Co too low in energy beside many of their compounds, so one that has been made can seem unstable, most of all where that element is among its competing phases. In our tests, the formation energies of CoSb, Co₂P, Zr₂Co, HfCo₂, FeGe, FeSi and Cr₃Si lay about 0.1 to 0.2 eV per atom above measured ones, but those of Pt's alloys with Cr or Fe (CrPt₃, FePt, FePt₃ and Fe₃Pt) lay about as far below.", "r²SCAN can give a metal moments that are too large, or that the real one lacks, and can choose the wrong order.", "r²SCAN's large moments on Cr made several metals' volumes over 5% too large in our tests."], "caution": "Some of these results are doubtful; see the notes after them.", "values": {"formation_energy_eV_per_atom": 0.119, "energy_above_hull_meV_per_atom": 119, "cohesive_energy_eV_per_atom": 4.1, "band_gap_eV": 0.0, "states_at_fermi_level_per_eV_per_atom": 0.76, "unenhanced_sommerfeld_coefficient_mJ_per_K2_per_mol_of_atoms": 1.79, "density_g_per_cm3": 6.47, "volume_Å3_per_atom": 16.69, "magnetic_order": "antiferromagnetic", "kind_of_order_is_decided_in_this_method": true, "net_moment_μB_per_formula_unit": 0.0, "dimensions_of_bonding": 3, "is_polar": false, "nearest_neighbours_Å": {"Cr–Cr": 2.57, "Zr–Cr": 2.93}, "neighbours": {"Zr": "12 Cr (4 at 2.93 and 8 at 3.13 Å) and 4 Zr at 3.20 Å", "Cr": "6 Cr (4 at 2.57 and 2 at 2.69 Å) and 6 Zr (2 at 2.93 and 4 at 3.13 Å) [icosahedron]"}, "lowest_mixture_of_other_formulas": [{"formula": "Cr", "share_of_atoms": 0.667}, {"formula": "Zr", "share_of_atoms": 0.333}], "energy_above_that_mixture_meV_per_atom": 119}, "measured": ["Measured at an unlisted temperature, in space group Fd-3m: a = 7.215 Å (Doklady Akademii Nauk SSSR 161, 1378, 1965; COD 1524738). The relaxed volume is 6.7% larger. The relaxed crystal is less symmetric than the measured one: its cell's shape differs by strains of up to 6.0%.", "Measured on Cr2Zr (phase not stated): density 6.8 g/cm³.", "Measured on ZrCr2 (Fd-3m): volume 15.65 Å³/atom (diffraction)."], "structure": {"origin_choice": 2, "cell": {"a": 5.372, "c": 6.942}, "sites": [["Zr", "4a", 0, 0.75, 0.125], ["Cr", "8d", 0, 0, 0.5]], "relaxed_in": "r²SCAN", "before_relaxation": {"source": "a measured one from the Crystallography Open Database", "space_group": "Fd-3m", "origin_choice": 2, "cell": {"a": 7.215}, "sites": [["Zr", "8a", 0.125, 0.125, 0.125], ["Cr", "16d", 0.5, 0.5, 0.5]]}}, "notes_on_the_results": {"notes": ["Its volume ends 7% larger than in the measured structure from which it began, which is beyond the usual error.", "The crystal's relaxation began in space group Fd-3m with 6 atoms in the primitive cell, and didn't keep that symmetry.", "Another structure of this formula, one from the Materials Project in space group Ama2, lies 11 meV per atom above the crystal."]}, "run_times": {"relaxation_and_ground_state": ["r²SCAN single point, 26 runs: from 3 s (6 atoms, 7×7×7 k-mesh, light settings) to 2.4 min (12 atoms, 256 k-points, spin-polarised, light settings) on 4 vCPUs (AMD EPYC), summing to 16 min.", "r²SCAN single point, 3 runs (spin-polarised): from 14 s (12 atoms, 490 k-points) to 36 s (6 atoms, 10×10×10 k-mesh) on 16 vCPUs (AMD EPYC), summing to 66 s.", "r²SCAN relaxation (6 atoms, 432 k-points, 4 steps): 14 s on 4 vCPUs (AMD EPYC).", "r²SCAN relaxation, 4 runs (spin-polarised): from 16 s (12 atoms, 192 k-points, 2 steps) to 68 s (6 atoms, 7×7×7 k-mesh, 7 steps) on 16 vCPUs (AMD EPYC), summing to 2.7 min.", "r²SCAN single point with band energies (6 atoms, 10×10×10 k-mesh, bands at 371 k-points, spin-polarised): 48 s on 16 vCPUs (AMD EPYC).", "Together these used 2.3 vCPU-hours."]}}